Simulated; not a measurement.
{"formula": "Ba4La4Cu4O9(BO3)3", "space_group": "Pmm2", "property": "magnetic ground state among collinear orders", "method": {"name": "r²SCAN", "program": "dft", "known_error": "On oxides and halides that come out as metals without a U in our tests, it told rightly whether a magnet has a net moment or is an antiferromagnet in 25 of 44, and gave moments to 32 of 38 that have no magnetic order. Its competing phases and elements may have used any of our builds. Put on one zero, their energies agreed within 0.13 meV per atom in nine of ten, but about one magnetic run in fifty ended in another state."}, "notes": ["The moments are spins alone, and a site's is that within a sphere whose radius is about 0.4 of its atom's shortest bond.", "A label such as Cu1 counts that element's sites, in the structure's order.", "r²SCAN binds monovalent Cu in oxides too weakly against divalent Cu and the metal, by about 0.1 eV for each Cu atom in our test against measurement. So it makes Cu₂O unstable against CuO and Cu, though the real one is stable.", "Without a U, r²SCAN can turn an insulating oxide or halide with moments into a metal.", "r²SCAN can give a metal moments that are too large, or that the real one lacks, and can choose the wrong order."], "caution": "Some of these results are doubtful; see the notes after them.", "structure": {"cell": {"a": 7.735, "b": 8.058, "c": 7.608}, "sites": [["Ba", "4i", 0.2587, 0.255, 0], ["La", "4i", 0.2474, 0.2349, 0.4813], ["Cu", "1a", 0, 0, 0.2487], ["Cu", "1b", 0, 0.5, 0.286], ["Cu", "1c", 0.5, 0, 0.2611], ["Cu", "1d", 0.5, 0.5, 0.2608], ["B", "1a", 0, 0, 0.7669], ["B", "1b", 0, 0.5, 0.7653], ["B", "1c", 0.5, 0, 0.7609], ["O", "1a", 0, 0, 0.9477], ["O", "1b", 0, 0.5, 0.9469], ["O", "1c", 0.5, 0, 0.9422], ["O", "1d", 0.5, 0.5, 0.9776], ["O", "2e", 0.1554, 0, 0.677], ["O", "2e", 0.2507, 0, 0.2824], ["O", "2f", 0.2483, 0.5, 0.334], ["O", "2g", 0, 0.2489, 0.2773], ["O", "2g", 0, 0.3494, 0.6779], ["O", "2h", 0.5, 0.1524, 0.6738], ["O", "2h", 0.5, 0.2484, 0.2828]], "relaxed_in": "r²SCAN", "starting_structure": "a calculated one from the Alexandria database"}, "values": {"magnetic_order": "ferrimagnetic", "kind_of_order_is_decided_in_this_method": false, "net_moment_μB_per_formula_unit": 0.15, "magnetisation_T": 0.004, "site_moments_μB": {"Cu1": -0.34, "Cu2": 0.39, "Cu3": -0.34, "Cu4": 0.41, "O6": -0.06, "O7": 0.08}, "spin_polarisation_at_fermi_level_percent": -19, "list_of_orders": [{"order": "the ground state's order (spins opposed in none of the Cu1–Cu3 pairs at 3.87 Å, none of the Cu2–Cu4 pairs at 3.88 Å, all of the Cu3–Cu4 pairs at 4.02 Å, all of the Cu1–Cu2 pairs at 4.03 Å and none of the Cu1–Cu1 pairs at 7.61 Å)", "energy_meV_per_magnetic_atom": -3.9}, {"order": "spins opposed in none of the Cu1–Cu3 pairs at 3.87 Å, none of the Cu2–Cu4 pairs at 3.88 Å, all of the Cu3–Cu4 pairs at 4.02 Å, all of the Cu1–Cu2 pairs at 4.03 Å and all of the Cu1–Cu1 pairs at 7.61 Å", "energy_meV_per_magnetic_atom": -3.9}, {"order": "spins opposed in all of the Cu1–Cu3 pairs at 3.87 Å, all of the Cu2–Cu4 pairs at 3.88 Å, all of the Cu3–Cu4 pairs at 4.02 Å, all of the Cu1–Cu2 pairs at 4.03 Å and none of the Cu1–Cu1 pairs at 7.61 Å", "energy_meV_per_magnetic_atom": -3.6}, {"order": "spins opposed in all of the Cu1–Cu3 pairs at 3.87 Å, none of the Cu2–Cu4 pairs at 3.88 Å, none of the Cu3–Cu4 pairs at 4.02 Å, all of the Cu1–Cu2 pairs at 4.03 Å and none of the Cu1–Cu1 pairs at 7.61 Å", "energy_meV_per_magnetic_atom": 0}]}, "ground_state": {"method": "r²SCAN", "program": "dft", "energy_above_hull_meV_per_atom": 76}, "notes_on_the_results": {"notes": ["Another order lies about as low in the rougher runs, and the net moment is small, so the kind of order isn't decided.", "By their coarse meshes of k-points, the list's energies can be several meV off.", "The polarisation is averaged over about 0.1 eV, and is negative since it favours the minority spin.", "Spins are parallel out to 3.87 Å, and opposed in all of the Cu3–Cu4 pairs at 4.03 Å and in all of the Cu1–Cu2 pairs at 4.04 Å. The pairs that O bridges at over 140° are Cu–O–Cu at 3.87 Å (153 to 168°), all parallel; and Cu–O–Cu at 4.03 Å (171 to 176°), all opposed.", "This is the lowest state found from 35 collinear starts. The list's distances and energies, per Cu, are from rougher runs with fewer k-points, on the structure relaxed from parallel spins. With the two compared states relaxed and with the full k-points, this state lies 4.1 meV per Cu below the state that parallel spins led to. Some spins of a parallel start turned over by themselves, so there is no relaxed parallel state to compare with. The list leaves out further states, from −3.4 up."]}}